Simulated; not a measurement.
{"step": "HCOOH* → CHOH* + O*", "covered_by": "(EtCp)*, 2 in the cell, or 1.3 a nm²", "abbreviations": {"EtCp": "ethylcyclopentadienyl, C7H9"}, "face": "Ru(0001)", "about": "Part of a network of reactions for the thermal atomic layer deposition of Ru on itself. The slab was cut from the crystal at rev-vdW-DF2's lattice (a = 2.711, c = 4.276 Å), and is 6.4 Å thick, with its lowest 50% of atoms held. In rev-vdW-DF2's tests of this slab with Cl, CO and an adatom, a finer k-mesh than the energies' moved an energy of adsorption by up to 0.01 eV (0.5%), a wider cell (where the site was the same) by 0.01 eV (0.6%), and more held layers by 0.07 eV (3.3%), where the percentages are of those energies' mean size.", "method": "Plane-wave PAW DFT in our DFT code. rev-vdW-DF2 made the structures and vibrations, from starts that learned potentials proposed, and r²SCAN+rVV10, optB88-vdW and RPBE are single points on those structures. optB88-vdW is close kin to rev-vdW-DF2, so their agreement shows little. RPBE has no dispersion, so it binds large fragments too weakly, to the slab and to each other. A star marks what is adsorbed. Energies are electronic, with no zero-point energy unless they say so. PET-MAD ran with D3 dispersion. The slab is Ru100, with its lowest 50 atoms held, in a cell of 1.59 nm² by 25 Å, with a dipole correction. Its k-mesh is 2×2 shifted for structures and 3×3 shifted for energies, which are extrapolated from a Gaussian smearing of 0.2 eV. Each energy had a search for lower electronic states. rev-vdW-DF2's also tested for a magnet, and the other methods have spin only where it found one. In a bond or a structure the slab's atoms are marked (s) and the layer's (l), and z is from the slab's highest atom under the layer alone. Atoms count as bonded within 1.22 times the sum of their covalent radii plus 0.1 Å, and hollows of different stacking aren't told apart. Wavenumbers are with the slab held still, so by the reduced mass the stretch of a bond to one of its atoms is too low, by up to about half where that atom is much the lighter. The layer is held still too, so the stretch of a heavy atom's bond to one of its light atoms can be several times too low. The layer's copies are spectators, and whatever the equation names is added to them. Every structure has that same count, which stay whole on the slab but are arranged anew, and its energy is taken against the layer alone, as its own search arranged it, which needn't be the lowest way. What is added can squeeze the spectators into the rest of a small cell, which can cost more than on a wide face at this coverage. Only a metal atom that is added, bare or in a complex, may bond to spectators, and not if one of its ligands is their like. Any other bond to one counts as another species, and so as another step. Whether such a layer would form, or last at a process's temperature, isn't tested here. Each reactant and product is at its lowest found, in a cell of its own with the whole layer.", "the_layer_alone_in_rev-vdW-DF2": {"copies_by_their_bonds": {"C to 1 Ru (×5)": 2}}, "search": "The learned potential PET-MAD began 18 scans and 40 guesses with the bonds half made, tried tops in 64 further arrangements of the spectators, and refined the lowest. DFT tried 3 of its lowest paths, and a lower one may exist. Moves between sites, of the spectators too, are taken to be faster than the step.", "known_errors": ["Against 15 barriers of small molecules on Ru, Rh, Ir and NiAl, derived from measurements (three are those of functionals that match molecular beams, one of them RPBE), the mean absolute error was 0.41 eV (46% of the mean size) in rev-vdW-DF2, 0.50 (55%) in r²SCAN+rVV10, 0.35 (39%) in optB88-vdW and 0.16 (18%) in RPBE. On average rev-vdW-DF2 put the 7 from the gas 0.56 eV (77%) too low, the 5 splittings on the surface 0.29 eV (31%) too low and the 3 recombinations 0.28 eV (22%) too high. In rev-vdW-DF2, 29 differences between them of over 0.2 eV (0.87 on average) were 58% off, and 86% had the right sign. So rev-vdW-DF2 missed our pass mark (0.2 eV and 25%, with differences under 50% off and 85% right in sign). RPBE met it. Trends between faces are barely tested. No measured case had a halogen, a precursor or a large ligand, or was on Mo or a silicide.", "That check is of clean faces. Among spectators only two values were checked, water's binding among O on Ru and CO's barrier to burning among O on Rh (with 0.44 of a layer, against the measured 0.5), and the mean absolute error was 0.18 eV (20% of the mean size) in rev-vdW-DF2, 0.33 (37%) in r²SCAN+rVV10, 0.18 (21%) in optB88-vdW and 0.27 (30%) in RPBE. These are too few for a pass.", "A lower arrangement may exist. A fragment that is no step's reactant has seldom had such a start.", "Of 161 random states and tops on covered faces, a search twice as long from another seed found one lower by over 0.1 eV for 29 (18%), by 1.12 eV at most, and only a higher one for 25. It found one for 1 of the 2 that had none.", "In 14 random cases with no spin in the narrower cells, VASP's r²SCAN+rVV10 gave the saddles' heights over their two ends within 0.008 eV of this program's on average (1.0% of their mean size), and 0.04 eV at worst."], "outcome": "The top is a saddle that was converged on DFT's forces, with a negative curvature along its mode. DFT relaxations from its two sides gave the structures before and after it. Those could stop at 0.05 eV/Å, so either may be a shelf and no true minimum.", "top_above_the_reactants_eV": {"covered": {"rev-vdW-DF2": 0.58, "r²SCAN+rVV10": 0.55, "optB88-vdW": 0.61, "RPBE": 0.91, "range": "0.36 eV, 54% of their mean size (0.06 eV without RPBE)"}, "clean": {"rev-vdW-DF2": 0.59, "r²SCAN+rVV10": 0.55, "optB88-vdW": 0.63, "RPBE": 0.9}}, "top_above_the_free_molecule_eV": {"covered": {"rev-vdW-DF2": -0.17, "r²SCAN+rVV10": -0.37, "optB88-vdW": -0.18, "RPBE": 0.9, "range": "1.27 eV, 314% of their mean size (0.20 eV without RPBE)", "signs": "differ, but only by RPBE's"}, "clean": {"rev-vdW-DF2": -0.25, "r²SCAN+rVV10": -0.47, "optB88-vdW": -0.23, "RPBE": 0.72}}, "top_above_the_products_eV": {"covered": {"rev-vdW-DF2": 1.2, "r²SCAN+rVV10": 1.31, "optB88-vdW": 1.16, "RPBE": 1.1, "range": "0.21 eV, 18% of their mean size (0.15 eV without RPBE)"}, "clean": {"rev-vdW-DF2": 1.2, "r²SCAN+rVV10": 1.31, "optB88-vdW": 1.19, "RPBE": 1.06}}, "reaction_energy_eV": {"covered": {"rev-vdW-DF2": -0.62, "r²SCAN+rVV10": -0.76, "optB88-vdW": -0.55, "RPBE": -0.19, "range": "0.57 eV, 108% of their mean size (0.21 eV without RPBE)", "signs": "agree"}, "clean": {"rev-vdW-DF2": -0.61, "r²SCAN+rVV10": -0.76, "optB88-vdW": -0.56, "RPBE": -0.15}}, "rise_of_the_top_from_the_clean_face_eV": {"rev-vdW-DF2": 0.08, "r²SCAN+rVV10": 0.1, "optB88-vdW": 0.05, "RPBE": 0.18, "range": "0.13 eV, 127% of their mean size (0.05 eV without RPBE)", "signs": "agree"}, "rates": {"about": "By transition-state theory, at kT/h over the highest in free energy of the top and the two sides, with no tunnelling, diffusion or count of equivalent paths. Where two fragments meet, a constant is per site, and is to be multiplied by both coverages. The adsorbate's atoms vibrate harmonically on a rigid slab, with imaginary modes and those under 50 cm⁻¹ raised to that, which understates the entropy of what is loosely bound. They leave out the layer's own vibrations and the entropy of its arrangements.", "°C": [200, 300, 400], "forward": {"rev-vdW-DF2_zero_point_change_to_the_top_eV": -0.03, "rev-vdW-DF2_prefactor_over_the_top_at_300_°C_per_s": "8.5e+11", "log10_rate_constant_per_s": {"rev-vdW-DF2": [6.1, 7.1, 7.9], "r²SCAN+rVV10": [6.3, 7.3, 8.0], "optB88-vdW": [5.7, 6.8, 7.6], "RPBE": [2.5, 4.2, 5.4], "range": [3.8, 3.1, 2.6], "range_without_RPBE": [0.6, 0.5, 0.4]}}, "backward": {"rev-vdW-DF2_zero_point_change_to_the_top_eV": 0.02, "rev-vdW-DF2_prefactor_over_the_top_at_300_°C_per_s": "1.8e+13", "log10_rate_constant_per_s": {"rev-vdW-DF2": [0.3, 2.6, 4.2], "r²SCAN+rVV10": [-0.9, 1.6, 3.3], "optB88-vdW": [0.7, 2.9, 4.5], "RPBE": [1.4, 3.5, 4.9], "range": [2.3, 1.9, 1.6], "range_without_RPBE": [1.6, 1.3, 1.2]}}, "from_the_gas": {"about": "Of an ideal gas that is trapped at every collision, and then either leaves or takes this step, on 15 sites a nm². It assumes a free way to where the path begins, which may be a ready hole in the layer, so the real chance may be orders of magnitude lower.", "collisions_per_site_and_s_at_10_Pa": [12000.0, 11000.0, 10000.0], "log10_chance_per_collision_if_the_way_in_is_free": {"rev-vdW-DF2": [-2.8, -3.0, -3.2], "r²SCAN+rVV10": [-0.8, -1.4, -1.7], "optB88-vdW": [-2.7, -3.0, -3.1], "RPBE": [-14.2, -12.5, -11.2], "range": [13.4, 11.1, 9.5], "range_without_RPBE": [2.0, 1.6, 1.5]}}}, "in_rev-vdW-DF2": {"apart": {"HCOOH*": "O to 1 Ru", "CHOH*": "C to 2 Ru; O to 1 Ru", "O*": "O to 3 Ru"}, "along_the_path": {"before": {"eV_against_the_top_on_the_structures_mesh": -0.36, "parting_O1–C2_Å": 1.41, "bonded": "O to 2 Ru; C to 1 Ru"}, "top": {"eV_against_the_top_on_the_structures_mesh": 0.0, "parting_O1–C2_Å": 1.79, "bonded": "O to 3 Ru; C to 1 Ru"}, "after": {"eV_against_the_top_on_the_structures_mesh": -1.22, "parting_O1–C2_Å": 2.88, "bonded": "O to 3 Ru; C to 3 Ru; H to 1 Ru"}}, "at_the_top": {"bonds_to_the_slab_Å": {"O1–Ru(s)": [2.04, 2.05, 2.16], "C2–Ru(s)": [2.02]}, "own_bonds_Å": {"C2–H3": 1.1, "C2–O4": 1.32, "O4–H5": 1.0}, "bader_charge_e": -0.7, "bader_charges_e": {"O1": -0.85, "C2": 0.64, "H3": 0.07, "O4": -1.1, "H5": 0.54}, "work_function_eV": {"the_layer_alone": 4.08, "with_it": 4.0}, "wavenumbers_cm-1": "282i 91 151 245 292 353 452 531 631 986 1167 1218 1348 3008 3193", "to_the_nearest_spectators_Å": ["H3–H(l) 3.55", "H3–H(l) 3.92"], "structure_Å": "O1 0.00 0.00 1.26; C2 1.41 -0.79 2.03; H3 1.72 0.08 2.63; O4 1.05 -1.79 2.83; H5 0.91 -2.59 2.26; Ru(s) -1.30 -0.88 -0.04; Ru(s) 1.53 -0.87 0.02; Ru(s) 0.12 1.58 -0.04; H(l) 5.12 1.10 2.56; H(l) 0.96 3.71 3.89"}}, "notes": ["Some of the clean face's values are from a cell of another width."], "doubts": ["The barrier to getting through the layer from the gas has no estimate here, and may be what limits this step.", "Some of these results are doubtful; see the notes after them."], "notes_on_the_results": {"doubts": ["In rev-vdW-DF2 3 of 4 starts of CHOH* didn't stay as they were. The lowest of those became COH* + H*, 0.96 eV below the given state, which may be short-lived.", "In rev-vdW-DF2 1 of 4 starts of CHOH* on the clean face didn't stay as they were. The lowest of those became COH* + H*, 0.90 eV below the given state, which may be short-lived."]}, "run_times": ["a search for a fragment's layers with the learned potential PET-MAD (244 atoms): 4,527 s on 16 vCPUs (AMD EPYC).", "anneals by molecular dynamics, and relaxations with a learned potential, and not DFT (132 atoms): 118 s on one shared H100.", "relaxations with a learned potential, and not DFT (132 atoms): 2 s on one shared H100.", "rev-vdW-DF2 relaxation of a slab in our DFT code, 4 runs (132 atoms): 571 to 856 s each on 16 vCPUs (AMD EPYC).", "rev-vdW-DF2 single point on a slab in our DFT code, with a search for lower electronic states, 4 runs (132 to 137 atoms): 70 to 898 s each on 16 vCPUs (AMD EPYC, Intel Xeon).", "a search for a fragment's poses with the learned potential PET-MAD (105 atoms): 618 s on 16 vCPUs (AMD EPYC).", "a search for a step's saddles with the learned potential PET-MAD, 2 runs (105 to 137 atoms): 1,487 to 1,996 s each on 16 vCPUs (AMD EPYC).", "a search for a fragment's poses among spectators with the learned potential PET-MAD (137 atoms): 588 s on 16 vCPUs (AMD EPYC).", "rev-vdW-DF2 search for a saddle and its ends in our DFT code, with the learned potential PET-MAD choosing the steps (137 atoms): 2,210 s on 16 vCPUs (AMD EPYC).", "r²SCAN+rVV10 single point on a slab in our DFT code, with a search for lower electronic states, 2 runs (132 to 137 atoms): 501 to 1,544 s each on 16 vCPUs (AMD EPYC, Intel Xeon).", "optB88-vdW single point on a slab in our DFT code, with a search for lower electronic states, 2 runs (132 to 137 atoms): 255 to 393 s each on 16 vCPUs (Intel Xeon).", "RPBE single point on a slab in our DFT code, with a search for lower electronic states, 2 runs (132 to 137 atoms): 126 to 130 s each on 16 vCPUs (AMD EPYC, Intel Xeon).", "rev-vdW-DF2 force constants of an adsorbate by finite differences in our DFT code (137 atoms): 1,512 s on 16 vCPUs (Intel Xeon)."]}